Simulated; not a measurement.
{"defect": "a dangling bond on O, backed by one Si", "place": "3.6 Å into the amorphous SiO₂ from interface 1, 3C-SiC(001) under SiO₂", "stack": "SiO₂ on 3C-SiC(001)", "series": ["the dangling bonds of one stack, in a stack of SiO₂ on 3C-SiC(001)"], "model": "The clean cell has 270 atoms and is 11.1 × 11.1 Å in the plane. It repeats 14 Å of 3C-SiC and 11 Å of amorphous SiO₂, with no vacuum. In the plane the 3C-SiC has r²SCAN's lattice constant (a = 4.357 Å). The film is one small, fully bonded network of about 2.2 g/cm³, which stands in for the glass. Interface 1 has 24 Si–O bonds to the film. Interface 2 has 25 Si–O bonds to the film. The cell is one of 48 networks that were annealed by switching bonds under a model of springs, with four H atoms on chosen sorts of site. The learned potential PET-MAD relaxed the lowest, and r²SCAN chose among eight for a low energy, a clean gap, a small field in the channel and a usual density. The cell was aged until 47 anneals and pushes with PET-MAD proposed nothing that r²SCAN put 0.01 eV lower. r²SCAN then relaxed its atoms and its period. A real interface has many local structures, and this is only one.", "method": "Plane-wave PAW DFT in our DFT code, with waves that fade out about a cutoff of 510 eV and end at 561, the one k-point (¼, ¼, ¼) and 0.01 eV of Gaussian smearing. The meta-GGA r²SCAN and the screened hybrid HSE06 each relaxed all the atoms, at a fixed lattice. The learned potential PET-MAD, which knows no charge, relaxed 10 starts near this site and proposed 3 forms. Rough neutral single points, and then the relaxed states' orbitals, suggested which charges could be stable with the Fermi level between about -1.6 and 3.8 eV on HSE06's scale below. No charge past ±4 was tried, nor past ±2 in a cell that differs from the clean one only by an O atom or an added H. r²SCAN relaxed the likeliest forms, and some that were built by rule, with the charge +1, 0 or −1. HSE06 relaxed the lowest of them and further starts, with the charge +1, 0 or −1. Each charge's lowest state was then solved again, in every functional, with a free spin and a search for lower electronic states. A charge counts only if it stays at the defect. Its periodic images are removed by this study's own solution of Komsa and Pasquarello's model, with a Gaussian charge and a fitted dipole between layers of calculated permittivity, lined up at the far atoms. As a check, HSE06 relaxed each state again in a cell of twice the area, without that search. A layer's band edges are calculated apart, in the same functional on a k-mesh, and lined up by the potential at its inner atoms. They are the bulk material's, and lack a thin layer's confinement, though a monolayer's are those of the lone sheet. A crystal's have r²SCAN's shift from spin–orbit coupling, which nothing else has, and a glass's lie in the tails of its bands. No energy has vibrations or temperature.", "known_errors": "Against 10 measured levels of dangling bonds at Si and SiC under SiO₂, HSE06 was 0.58 eV off on average (28% of the gap). That failed our check, as it did no better between like cases than predicting no change. On Si its +1/0 levels were on average 0.31 eV too low (28%), and its 0/−1 levels 0.13 eV too high (12%). On SiC those of a C adatom over a second-layer C, which may not be the measured centre, were 2.01 eV too high (62%). On the hollow site, which was tried afterwards, its +1/0 level was 0.43 eV too low (13%), and its 0/−1 level 0.92 eV too high (28%). Against 46 measured levels of main-group defects in bulk crystals, placed in the middle of such stacks' channels, HSE06 gave a value for 43, and was 0.13 eV off on average (7% of the gap). That missed our marks, but beat predicting no change between like cases. Against 24 measured levels of transition metals placed likewise, HSE06 was 0.18 eV off on average (13% of the gap). That passed our check. Against 9 measured levels in insulators, which are less surely assigned, HSE06 gave a value for 7, and was 0.54 eV off on average (8% of the insulator's calculated gap), mostly too low. That missed our marks, but beat predicting no change between like cases. Against 36 measured valence offsets at insulators, HSE06 was 0.73 eV off on average (36% of their size), mostly too low. That missed our marks, but beat predicting no change between like cases. HSE06's isotropic hyperfine couplings were a median of 22% from 9 measured ones. That missed our marks, but beat predicting no change between like cases. This stack's HSE06 barrier for electrons from the valence edge of 3C-SiC into amorphous SiO₂, as a mean over its interfaces, is 0.64 eV (11%) under one laboratory's measurement. A 4×4 k-mesh moved r²SCAN's formation energies of seven defects by up to 0.03 eV (about 1%) in a stack on Si that is 12 Å wide, and a Si vacancy's by 0.18 eV (about 5%) in one of 11 Å. The search for forms had one round unless the method says two, and it can miss a lower one, above all in a glass. After one round, a harder search put some charge over 0.1 eV lower in r²SCAN in 18 of 70 random defects, by 0.55 eV on average (19% of those formation energies) and up to 1.3. After two, a third round did so in 8 of 50 others, by 0.47 eV on average (23% of those formation energies) and up to 1.0. A state with fewer than two unpaired electrons had our DFT code's light search for lower electronic states, and its standard one lowered none of 180 such states. In 139 defects, VASP's r²SCAN levels on the same structures differed by 0.02 eV on average (0.8% of the first layer's HSE06 gap).", "notes": ["It was made by taking an H atom off, so its formation energy counts from the passivated site.", "The defect may have further levels in its own layer's wider gap, since a charge whose orbital lies in the bands of 3C-SiC can't be kept on it here.", "In charge −1 it lies 4.7 Å into the amorphous SiO₂ from interface 1, 3C-SiC(001) under SiO₂."], "conventions": "Edges, levels and orbitals count from each functional's own valence edge of 3C-SiC, where that layer comes nearest to the defect. A formation energy has the Fermi level there, and exchanges atoms with H₂ molecules. Atoms keep their numbers in the clean stack. The near atoms' places count from the defect's centre, with z across the layers. Each is at its periodic image nearest that, so a bond may cross the cell's edge. An IAO charge is an atom's charge in our DFT code's intrinsic atomic orbitals. A distortion includes any shift of whole layers against each other, which so small a cell can exaggerate.", "the_site_in_the_clean_stack_in_HSE06": {"atoms": [{"atom": "H174", "bonds_angstrom": ["O 0.958"], "iao_charge": 0.43}, {"atom": "O173", "bonds_angstrom": ["H 0.958", "Si 1.613"], "bond_angles_degrees": [120.2], "iao_charge": -0.86}]}, "band_edges_eV": {"HSE06": {"3C-SiC": {"valence": 0.0, "conduction": 2.22}, "amorphous SiO₂": {"valence": -2.11, "conduction": 5.36}}, "HISS": {"3C-SiC": {"valence": 0.0, "conduction": 2.75}, "amorphous SiO₂": {"valence": -2.43, "conduction": 6.11}}, "TASK": {"3C-SiC": {"valence": 0.0, "conduction": 1.99}, "amorphous SiO₂": {"valence": -1.95, "conduction": 6.54}}, "r²SCAN": {"3C-SiC": {"valence": 0.0, "conduction": 1.72}, "amorphous SiO₂": {"valence": -1.71, "conduction": 4.66}}, "G₀W₀ from HSE06, in the bulk crystal, on HSE06's scale, with no like correction to the defect's levels": {"known_error": "G₀W₀'s edges aren't shown to be better than the hybrids'. It has no vertex terms or vibrations, its gap of Si is 1.41 eV, or 26% over the 1.12 measured at room temperature, and a start from r²SCAN made seven crystals' gaps 6 to 15% narrower.", "3C-SiC": {"valence": -0.69, "conduction": 2.13}}}, "lowest held charges as the Fermi level rises through the gap of 3C-SiC": {"HSE06": ["0", "−1"], "HISS": ["0", "−1"], "TASK": ["0", "−1"], "r²SCAN": ["0", "−1"]}, "charge_transition_levels": [{"charges": "0/−1", "eV": {"HSE06": 1.29, "HISS": 1.78, "TASK": 1.03, "r²SCAN": 0.79}, "against 3C-SiC": {"in the gap": ["HSE06", "HISS", "TASK", "r²SCAN"]}, "in_HSE06": {"both_charges_can_be_the_lowest": true, "mass_weighted_distortion_angstrom_root_u": 6.6, "note": "The two charges differ in their bonds, so the distortion and any relaxation energy include that rebonding, which may have a barrier.", "from the edges of 3C-SiC, eV": {"over_valence": 1.29, "under_conduction": 0.94}, "from the edges of amorphous SiO₂, eV": {"over_valence": 3.4, "under_conduction": 4.08}, "at the fixed atoms of charge 0": {"vertical_level_eV": 2.55, "relaxation_energy_eV": 1.27}, "eV in a cell of twice the area": 1.33}}], "charge_states": [{"charge": "0", "formation_energy_eV": {"HSE06": 3.27, "HISS": 3.3, "r²SCAN": 3.2}, "in_HSE06": {"net_spin_moment_mu_B": 1, "atoms": [{"atom": "O173", "bonds_angstrom": {"Si177": 1.654}, "iao_charge": -0.49, "iao_charge_in_the_clean_stack": -0.86}], "largest_move_of_a_host_atom_angstrom": {"within 5 Å": 0.09, "beyond": 0.02}, "hirshfeld_spins": {"O173": 0.89}, "hyperfine_couplings_MHz": [{"atom": "O173", "isotope": "O-17", "isotropic": -34.0, "principal_values": [-310.5, 103.3, 105.1]}, {"atom": "Si177", "isotope": "Si-29", "isotropic": 42.4, "principal_values": [40.5, 42.7, 44.0]}, {"atom": "O269", "isotope": "O-17", "isotropic": -1.0, "principal_values": [-16.9, 6.9, 7.0]}, {"atom": "O205", "isotope": "O-17", "isotropic": -5.9, "principal_values": [-11.6, -3.3, -2.9]}], "localised_orbitals": [{"eV": -2.07, "spin": "down", "filling": 1.0, "share_on_the_near_atoms": 0.64, "largest_shares": {"O173": 0.44, "O205": 0.07}}, {"eV": 1.48, "spin": "down", "filling": 0.0, "share_on_the_near_atoms": 0.99, "largest_shares": {"O173": 0.86}}], "included_correction_for_periodic_images_eV": 0.0, "near_atoms_angstrom": {"O173": [0.0, 0.0, 0.0], "Si177": [0.79, -1.24, 0.75], "O269": [0.57, -0.98, 2.33], "O205": [0.19, -2.64, 0.23], "O223": [2.35, -1.23, 0.45], "Si175": [0.01, 0.18, 3.33], "O214": [0.77, 1.57, 2.93], "O262": [-1.59, 0.17, 3.17], "O250": [0.68, 3.63, -0.95], "O213": [1.2, -1.06, -3.54], "O236": [-1.1, 3.57, 1.13], "O263": [-0.58, 1.49, -3.58], "O220": [3.2, 1.43, 1.92], "O229": [1.63, 2.19, -2.94], "Si178": [-0.69, -3.91, 0.68], "O209": [3.08, 2.61, -0.8], "Si192": [1.99, 3.24, -1.79]}}, "change of HSE06's formation energy in a cell of twice the area, eV": 0.0}, {"charge": "−1", "formation_energy_eV": {"HSE06": 4.56, "HISS": 5.08, "r²SCAN": 3.99}, "in_HSE06": {"net_spin_moment_mu_B": 0, "atoms": [{"atom": "O173", "bonds_angstrom": {"Si177": 1.591, "Si175": 1.835}, "bond_angles_degrees": [90.8], "iao_charge": -0.97, "iao_charge_in_the_clean_stack": -0.86}], "new_bonds_angstrom": {"O173–Si175": 1.84}, "largest_move_of_a_host_atom_angstrom": {"within 5 Å": 1.2, "beyond": 0.15}, "localised_orbitals": [{"eV": -0.2, "spin": "both", "filling": 1.0, "share_on_the_near_atoms": 0.58, "largest_shares": {"O173": 0.32, "O269": 0.22}}, {"eV": -0.19, "spin": "both", "filling": 1.0, "share_on_the_near_atoms": 0.38, "largest_shares": {"O173": 0.21, "O269": 0.14}}, {"eV": 0.07, "spin": "both", "filling": 1.0, "share_on_the_near_atoms": 0.98, "largest_shares": {"O173": 0.62, "O214": 0.12}}], "included_correction_for_periodic_images_eV": 0.2, "near_atoms_angstrom": {"O173": [0.01, 0.08, 1.14], "Si177": [0.88, -1.25, 1.08], "O205": [0.2, -2.55, 0.35], "O223": [2.35, -1.18, 0.4], "Si175": [0.13, 0.1, 2.97], "O269": [1.02, -1.34, 2.71], "O214": [0.88, 1.6, 2.92], "O262": [-1.51, 0.01, 3.11], "O250": [0.7, 3.66, -0.94], "O213": [1.2, -1.06, -3.54], "O263": [-0.58, 1.5, -3.58], "Si178": [-0.64, -3.87, 0.7], "O236": [-1.09, 3.68, 1.12], "O229": [1.63, 2.2, -2.93], "O209": [3.1, 2.61, -0.79], "O220": [3.32, 1.48, 1.98], "Si192": [2.0, 3.24, -1.77]}}, "change of HSE06's formation energy in a cell of twice the area, eV": 0.05, "higher_forms_without_the_electronic_search": {"HSE06": [{"eV_higher": 0.26, "net_spin_moment_mu_B": 0}], "r²SCAN": [{"eV_higher": 0.24, "net_spin_moment_mu_B": 0}]}}], "charges_tried_and_not_held": {"HSE06": {"+1": "a hole lay in the stack's own filled states, wholly or in part"}, "r²SCAN": {"+1": "a hole lay in the stack's own filled states, wholly or in part"}}, "agreement_of_the_functionals": {"formation_energies_of_one_sign": "2 of 2"}, "run_times": ["r²SCAN relaxation in our DFT code, 7 runs (269 to 270 atoms): 36 to 446 s each on 16 vCPUs (AMD EPYC, Intel Xeon).", "search of the defect's forms with the learned potential PET-MAD (269 atoms): 303 s on 16 vCPUs (AMD EPYC).", "r²SCAN single point with a search for lower states in our DFT code, 3 runs (269 to 270 atoms): 91 to 477 s each on 16 vCPUs (AMD EPYC, Intel Xeon, Intel Xeon 6975P-C).", "r²SCAN rough single points on the proposed forms in our DFT code (269 atoms): 66 s on 16 vCPUs (AMD EPYC).", "HSE06 relaxation in our DFT code (270 atoms): 219 s on 16 vCPUs (AMD EPYC).", "HSE06 single point with a search for lower states in our DFT code (270 atoms): 30 s on one H200.", "HSE06 relaxation in our DFT code, 7 runs (269 to 540 atoms): 14 to 81 s each on one H100.", "HSE06 single point with a search for lower states in our DFT code, 4 runs (269 atoms): 30 to 131 s each on one H100.", "HISS single point with a search for lower states in our DFT code, 2 runs (269 atoms): 44 to 73 s each on one H100.", "HISS single point with a search for lower states in our DFT code (270 atoms): 49 s on one H200.", "TASK single point with a search for lower states in our DFT code, 2 runs (269 atoms): 10 to 19 s each on one H100.", "TASK single point with a search for lower states in our DFT code (270 atoms): 91 s on 16 vCPUs (AMD EPYC)."]}